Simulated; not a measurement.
{"formula": "BaSr2Al2As4", "space_group": "C2/m", "property": "band gap under pressure", "method": {"name": "r²SCAN+rVV10, from cells of slightly less and more volume with the shape and atoms relaxed, at 0 K", "program": "dft", "known_error": "In our tests of r²SCAN on nine mostly stiff crystals without moments, the gap's dE/d ln V was on average 1.0 eV from the measured one and its dE/dP 7 meV per GPa, though a soft crystal's error per GPa can be many times that."}, "caution": "The crystal's structure or ground state is in some doubt; see the notes after the results.", "structure": {"cell": {"a": 17.068, "b": 4.123, "c": 8.622, "beta": 120.14}, "sites": [["Ba", "2a", 0, 0, 0], ["Sr", "4i", 0.115, 0, 0.6494], ["Al", "4i", 0.3287, 0, 0.6212], ["As", "4i", 0.2243, 0, 0.2807], ["As", "4i", 0.4831, 0, 0.6907]], "relaxed_in": "r²SCAN+rVV10", "starting_structure": "a calculated one from the Alexandria database"}, "values": {"gap_slope_with_pressure_meV_per_GPa": -147, "gap_slope_with_log_volume_eV": 4.17, "least_direct_gap_slope_with_log_volume_eV": 3.7, "hydrostatic_bulk_modulus_GPa": 28.4}, "ground_state": {"method": "r²SCAN+rVV10", "program": "dft", "energy_above_hull_meV_per_atom": 112, "band_gap_eV": 0.55, "magnetic_order": "none"}, "notes_on_the_results": {"notes": ["With 2% less and more volume (steps of 0.02 in ln V), and the shape and atoms relaxed, the pressure changes by +0.55 and −0.59 GPa, which is a bulk modulus of 28.4 GPa. Each 1% of volume changes a by −0.05%, b by 0.18% and c by 0.78%, and the angles too.", "The r²SCAN+rVV10 gap changes by −84 meV when squeezed and by +83 meV when stretched, so dE/d ln V is 4.17 eV and dE/dP is −147.0 meV per GPa.", "The least direct gap changes by −74 meV when squeezed and by +74 meV when stretched, so its dE/d ln V is 3.70 eV and its dE/dP is −130.3 meV per GPa.", "The remaining notes are on the crystal's structure and ground state.", "At its size, the gap in r²SCAN+rVV10 is typically 20 to 40% too narrow, by our tests, and can be under half the real one."]}, "run_times": {"this_property": ["r²SCAN+rVV10 relaxation in a fixed cell, 9 runs (9 atoms, 160 k-points): from 13 s (3 steps) to 42 s (5 steps) on 16 vCPUs (Intel Xeon), summing to 3.2 min.", "r²SCAN+rVV10 single point with band energies, 3 runs (9 atoms): from 9 s (96 k-points, bands at 39 k-points) to 11 s (108 k-points, bands at 45 k-points) on 16 vCPUs (Intel Xeon), summing to 30 s.", "Together these used 60 vCPU-minutes."]}}